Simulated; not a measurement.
{"subject": "Segregation of F as an interstitial to the coincidence interface of Si-terminated NiSi2(111) with O-terminated α-quartz SiO2(0001)", "series": ["Guests as interstitials at the coincidence interface of Si-terminated NiSi2(111) with O-terminated α-quartz SiO2(0001), in which the guest changes", "F as an interstitial at the interfaces of NiSi2 (fluorite), in which the other material or the faces that meet changes"], "method": "Plane-wave PAW r²SCAN, at a cutoff of 570 eV, with no spin–orbit coupling, zero-point energy or entropy. The periodic cell has 179 sites and one guest for every 0.88 nm² of the interface, 10.1 Å from its images. Its size is fixed, and its second interface, whose atoms are held, is 16.6 Å away across the NiSi2. The learned potential PET-MAD proposed forms at the interface from 66 starts. r²SCAN relaxed 8 of those forms, mostly the likeliest to be lowest. The perfect crystal, in a cell of 96 sites, was searched likewise. The potential also started the guest on the host's sites, with that atom pushed into a hole or onto the face, and in further holes. Forms that DFT found lower from those are included. Throughout, the perfect crystal included, the guest is an added atom. It may prefer another sort of site, which isn't compared here. A guest beside a vacancy wasn't tried, and a large one may lie lower there. Nor was it tried on the sites of the SiO2 or inside that, where it may lie lower. Relaxations ran to 0.015 eV/Å, looser than the program's default, on 4 k-points with a Gaussian smearing of 0.25 eV. Each energy is a single point on 24 k-points, at a smearing of 0.15 eV, with a search for lower electronic states, extrapolated to no smearing. In those the program solves a few k-points and interpolates to the rest, which isn't its default, and the search's trials take a coarser mesh. The other cells' meshes are about as dense. The other methods are such single points on r²SCAN's lowest structures, scaled to their own volume of NiSi2: PBEsol (510 eV, lengths × 1.0007) and RPBE (510 eV, lengths × 1.0174). Neighbours are an element's atoms up to 1.25 times as far as its nearest. A segregation energy is a form's energy less that of the guest's lowest form in the perfect crystal, so a negative one means that the interface binds it. Whether the guest would dissolve or precipitate isn't tested.", "known_errors": "In our tests on 6 cases at interfaces, twice the area moved the lowest segregation energy by 0.04 eV on average (8% of the mean size, and at most 0.11 eV), and the change in the work of separation by 0.07 eV on average (8% of the mean size, and at most 0.18 eV). Harder searches on other potentials found a form over 0.05 eV lower, in the bulk or at the interface, in none of 20 random cases, and on the faces in 4 of 20. None of those tests had a compound wire or SiO2. An added guest in a conducting compound has many forms. ", "lab_check": "Too few measurements could be compared to pass or fail our segregation energies at interfaces. Against the only one, a loosely measured enthalpy at Al's interface with Al₂O₃, r²SCAN bound the guest too weakly, by 57% of the measured size.", "clean_interface": {"method": "r²SCAN", "surface_cells_of_wire_and_partner": [7, 4], "angle_between_their_shortest_lattice_vectors_deg": 19.1, "wire_strain_percent": 0, "partner_principal_strains_percent": [2.4, 2.4], "wire_thickness_A": 16.6, "partner_thickness_A": 10.9, "wire_atoms_in_a_full_layer": 21, "wire_atoms_added_at_the_interface": 6, "wires_outer_layers": [{"atoms": 27, "spacing_from_the_partners_first_layer_A": 3.17}], "pairs_across_the_interface": {"Ni-O": {"shortest_A": 3.16}, "Ni-Si": {"shortest_A": 3.82}, "Si-O": {"shortest_A": 1.61, "within_2.12_A": {"pairs_per_nm2": 9.1, "mean_A": 1.64}}, "Si-Si": {"shortest_A": 3.04}}, "a_layer_of_the_wire": "It has 3 planes, over which its values are means. The outermost plane is 1.77 Å from the partner's first layer.", "work_of_separation_J_m2": 5.64, "parted_face": "The faces keep the interface's own arrangement or number of atoms, so they aren't both perfect.", "work_of_adhesion_against_a_perfect_face_J_m2": 4.92, "work_of_parting_one_layer_within_the_wire_J_m2": 2.64, "bonds_that_the_partners_bare_face_formed_A": {"O-O": [1.61, 1.61, 1.61, 1.62]}, "partner": "Every layer of it has distorted, by 0.22 to 0.83 Å.", "found_by": "learned potentials' searches over translations and the number of the wire's formula units, with the lowest forms relaxed in r²SCAN. The orientation and termination were chosen, and the interface was kept sharp.", "antisites": "The clean interface already has Ni on a site of the crystal's Si (4.9 Å from the plane). Sites here are named by their atoms in the clean cell. So a guest or vacancy in such an atom's place is really on the other sublattice, and its binding includes that antisite's removal, while the other element in its place restores the crystal's order."}, "in_the_perfect_crystal": [{"form": "interstitial", "r²SCAN": {"nearest_site_of_the_clean_cell_A": 2.33, "guest_to_neighbours_A": {"Si": [2.35, 2.35, 2.35, 2.35, 2.35, 2.35, 2.35, 2.35], "Ni": [2.75, 2.75, 2.75, 2.75, 2.75, 2.76]}, "guest_Voronoi_volume_A3": 10.1, "largest_move_of_the_host_A": 0.06, "guest_Bader_charge_e": -0.89}}, {"form": "interstitial", "r²SCAN": {"nearest_site_of_the_clean_cell_A": 1.38, "guest_to_neighbours_A": {"Si": [1.78, 1.78], "Ni": [2.04, 2.53]}, "guest_Voronoi_volume_A3": 12.3, "largest_move_of_the_host_A": 0.53, "guest_Bader_charge_e": -1.0, "above_the_lowest_eV": 0.83}}], "at_the_interface": [{"form": "interstitial, with an atom of Ni pushed out of its site, 0.2 Å from the plane, towards the SiO2", "such_places_per_nm2": 1.14, "r²SCAN": {"site_without_the_guest": {"neighbours": "6 Si at a mean 2.35 Å and 3 Ni at a mean 2.62 Å", "Voronoi_volume_A3": 13.1}, "guest_to_the_pushed_atom_A": 3.23, "guest_off_that_site_A": 1.7, "guest_to_neighbours_A": {"Si": [1.63]}, "guest_Voronoi_volume_A3": 16.9, "largest_move_of_the_host_but_for_the_pushed_atom_A": 0.75, "guest_Bader_charge_e": -0.9, "segregation_energy_eV": -4.17}}, {"form": "interstitial, 0.3 Å from the plane", "such_places_per_nm2": 1.14, "r²SCAN": {"nearest_site_of_the_clean_cell_A": 1.81, "guest_to_neighbours_A": {"Si": [1.63]}, "guest_Voronoi_volume_A3": 20.3, "largest_move_of_the_host_A": 0.18, "guest_Bader_charge_e": -0.9, "segregation_energy_eV": -4.04}}, {"form": "interstitial, on the plane", "such_places_per_nm2": 1.14, "r²SCAN": {"nearest_site_of_the_clean_cell_A": 2.42, "guest_to_neighbours_A": {"Si": [1.62]}, "guest_Voronoi_volume_A3": 19.1, "largest_move_of_the_host_A": 1.08, "guest_Bader_charge_e": -0.9, "segregation_energy_eV": -3.97}}, {"form": "interstitial, 0.5 Å from the plane, towards the SiO2", "such_places_per_nm2": 1.14, "r²SCAN": {"nearest_site_of_the_clean_cell_A": 1.25, "guest_to_neighbours_A": {"Si": [1.64], "Ni": [2.19]}, "guest_Voronoi_volume_A3": 13.8, "largest_move_of_the_host_A": 0.43, "guest_Bader_charge_e": -0.89, "segregation_energy_eV": -3.81}}, {"form": "interstitial, 0.2 Å from the plane, towards the SiO2", "such_places_per_nm2": 1.14, "r²SCAN": {"nearest_site_of_the_clean_cell_A": 2.37, "guest_to_neighbours_A": {"Si": [1.63]}, "guest_Voronoi_volume_A3": 18.8, "largest_move_of_the_host_A": 0.81, "guest_Bader_charge_e": -0.89, "segregation_energy_eV": -3.78}}, {"form": "interstitial, 0.2 Å from the plane, towards the SiO2", "such_places_per_nm2": 1.14, "r²SCAN": {"nearest_site_of_the_clean_cell_A": 2.32, "guest_to_neighbours_A": {"Si": [1.62]}, "guest_Voronoi_volume_A3": 17.7, "largest_move_of_the_host_A": 0.94, "guest_Bader_charge_e": -0.9, "segregation_energy_eV": -3.31}}], "lowest_form": {"segregation_energy_eV": {"r²SCAN": -4.17, "PBEsol": -3.46, "RPBE": -3.8}, "agreement": "The methods agree on the sign. In r²SCAN, PBEsol and RPBE the interface binds the guest. They span 0.71 eV, or 17% of the largest."}, "cohesion": {"method": "The cell is parted between its two materials by 13 Å of vacuum, with a dipole correction, and relaxed. The change in the work of separation is the guest's energy on the faces less that in its lowest form at the interface (Rice and Wang's measure), so a positive one strengthens it and a negative one embrittles it. This is ideal brittle parting, with no plasticity, and it matters only as far as the guest gathers there. r²SCAN relaxed 4 of the potential's forms on the faces. The two materials stay joined at the cell's second interface.", "lab_check": "This sort missed its lab check, of the sign of a guest's effect on adhesion. With the guest in the lowest form that counted on either face, r²SCAN (in some cases r²SCAN+rVV10) had the right sign in 12 of 13 cases where it lowers a measured adhesion, and in 6 of 11 where it raises one (3 of 11 before we found values on oxides' faces unsound, and stopped counting them). With the guest kept on the wire's face those were 9 of 13 and 9 of 11. Most of the measurements are loose, and a bare face can be far more reactive than a real one.", "doubts": ["The bare oxygen-rich face is far more reactive than a real one, and the lowest way of pairing its oxygens wasn't searched for."], "with_the_guest_on_the_face_of_the_wire": {"form": "added, 1.2 Å beyond the outermost plane of the face of NiSi2", "r²SCAN": {"guest_to_neighbours_A": {"Si": [1.6]}, "largest_move_of_the_host_A": 0.46, "guest_Bader_charge_e": -0.88, "change_in_work_function_eV": -0.04, "segregation_energy_eV": -4.19}, "change_in_work_of_separation_eV_per_guest": {"r²SCAN": -0.03, "PBEsol": -0.19, "RPBE": -0.11}, "at_this_coverage": {"r²SCAN": {"J_m2": -0.01, "percent_of_the_clean_work": -0.1}}, "agreement": "In PBEsol and RPBE it lowers the work of this parting, which may not be the easiest. In r²SCAN the value is within 0.05 eV of zero. They span 0.16 eV, or 84% of the largest."}, "with_the_guest_on_the_face_of_the_other_material": "No value is given. That parting may be the easier one.", "notes_on_the_results": {"doubts": ["The clean NiSi2 parts more easily within itself, so this isn't where the joint would break, and its own atoms may also gain by staying on the other face."]}}, "structure": {"about": "The lowest form at the interface, relaxed in r²SCAN, in Å, from the guest outwards. The interface is normal to z.", "cell": [[9.52, 3.298, 0.0], [-7.616, 6.596, 0.0], [-0.195, -0.336, 27.53]], "atoms": "F 0.00 0.00 0.00; Si -0.61 -1.51 0.08; O -1.80 -1.29 1.17; O 0.63 -2.35 0.73; O 1.01 2.39 0.64; Si 0.48 -1.23 -2.50; O 2.72 0.26 0.78; Si 1.89 1.41 1.60; O 0.89 0.66 2.62; Si -0.08 2.97 -0.43; Si -2.70 -0.08 1.72; Ni -1.37 -2.31 -1.80; Si -1.49 1.99 -2.17; O -1.79 0.81 2.73; O -3.28 0.96 0.59; Ni -1.47 -0.12 -3.16; Si -0.42 0.56 3.56; Ni 2.31 -0.11 -3.14; Si 2.42 2.03 -2.31; Si 0.40 1.14 -3.81; Si 1.05 -3.51 1.74; Si 4.08 0.12 -0.14; O -1.10 3.91 0.43; Ni 0.52 3.20 -2.55; Si -3.33 -1.27 -2.27; O -0.46 -0.91 4.20; O 2.95 2.34 2.41; O 1.91 -2.85 2.94; O -3.94 -0.85 2.42; Ni 0.51 -3.50 -3.15; O -0.28 -4.24 2.27; Si -1.40 -2.36 -4.02; Si -4.78 1.19 -0.07; Si 4.25 -1.15 -2.22; O -0.30 1.68 4.71; Si 2.42 -2.34 -3.73; Si -3.37 0.99 -3.76; Si -1.40 -4.50 -2.19; O 5.29 -0.37 0.83; Si -5.25 -0.93 -0.87; Si 3.43 -2.54 3.36; O 4.39 -2.48 2.05; Ni -3.27 3.21 -3.04; O 3.43 -1.15 4.17; Si -1.47 -0.21 -5.41; Si -0.92 -2.05 5.24; Si -1.27 4.17 -3.76; O 1.00 3.94 4.13; O -1.43 -3.38 4.48; Si 4.29 0.89 -3.81; Si 2.32 -0.18 -5.38; Si -1.35 -4.57 3.42; Si -5.17 2.05 -2.29; Ni 0.44 3.13 -5.15; O -5.67 1.95 1.03; Ni -5.23 -0.19 -3.16; Si 0.35 3.03 5.30; Si 5.75 -1.77 1.52; Ni 0.41 0.82 -6.18; Si -5.25 -0.80 3.35; O 4.30 1.32 4.44; O -3.67 2.85 4.29; Si 0.45 -3.49 -5.40; Si 3.91 -0.03 5.23; O 0.36 -2.42 6.15; O -5.16 0.62 4.11; O -3.06 0.92 5.83; O -2.17 -1.52 6.11; O 2.71 0.28 6.29; Ni -1.49 -2.44 -6.24; Si -4.32 1.61 5.09; Ni 6.24 -0.16 -3.11; Ni 2.35 -2.39 -6.13; Si 0.43 -1.31 -6.88; Si -3.37 3.14 -5.31; O 1.51 2.62 6.35; Ni -3.34 0.94 -6.13; O -0.80 3.91 5.99; Si -1.38 2.10 -6.79; O 6.70 -1.46 2.77; Si 2.23 2.07 -6.79; Si -2.80 -0.27 6.91; Ni 4.21 0.95 -6.15; Si -5.25 -0.16 -5.39; Si 2.00 1.37 7.25; Si -3.39 -1.27 -6.88; Si 1.24 -3.48 6.98; O 5.22 -0.54 6.01; O 0.71 0.76 8.01; Si 6.12 -0.17 -5.37; Si 4.20 -1.26 -6.88; Si -7.26 0.86 -3.81; O -1.78 0.05 8.11; O -5.43 2.17 6.10; Si 0.38 0.92 -8.44; O 2.24 -2.60 7.91; O -4.28 -0.53 7.50; Si -5.23 2.04 -6.88; Ni 6.04 -2.32 -6.14; Si -1.52 -2.43 -8.49; O 0.22 -4.50 7.74; Si -0.52 0.53 9.00; Si 2.30 -2.39 -8.44; O 3.00 1.86 8.40; Si -3.40 0.93 -8.42; Ni 0.39 -1.29 -9.19; Si 6.03 -1.62 6.89; Ni -7.08 0.96 -6.17; Si 4.17 0.93 -8.43; O 4.95 -2.52 7.70; Ni -1.53 2.03 -9.20; Si -1.05 -4.14 8.66; O -0.65 -2.69 9.27; Ni 2.28 2.00 -9.22; Si 3.68 -2.68 8.66; Ni -3.43 -1.28 -9.19; O -1.08 1.82 9.82; Si -1.52 -0.19 -9.94; Ni 4.18 -1.27 -9.21; O -0.05 -0.48 10.22; Si 2.27 -0.20 -10.00; Si -5.16 -0.70 8.84; Si 0.37 3.09 -10.00; O -3.89 2.50 9.43; O 3.73 -1.46 9.73; Si 0.38 -3.49 -9.96; O 7.09 -0.81 7.80; Si 8.04 -1.43 -6.80; Si 6.09 -2.39 -8.42; O -4.23 -1.63 9.79; Ni -5.32 2.02 -9.21; Si -0.13 -2.10 10.73; Si -3.43 3.12 -9.98; Si -7.23 0.90 -8.44; O -5.60 0.65 9.63; Si -5.33 -0.18 -9.95; Si 0.34 -1.29 -11.53; Si -1.76 1.81 11.34; Si 6.08 -0.19 -9.96; Si -4.85 1.79 10.59; Si -1.57 2.02 -11.55; Si 2.04 1.69 11.59; Si 2.26 1.98 -11.56; Si -3.77 -1.60 11.38; Si -3.45 -1.29 -11.52; Si 3.85 -1.61 11.37; Ni 0.10 0.54 12.20; Ni 7.99 -1.33 -9.22; Ni -1.56 -0.19 -12.23; Si 4.15 -1.29 -11.55; Ni 1.88 -2.89 11.96; Ni 2.24 -0.24 -12.32; Ni -1.84 -2.69 12.19; Ni 0.35 3.06 -12.32; Ni -3.64 0.63 12.17; Ni 0.33 -3.47 -12.24; Si -5.36 2.02 -11.53; Ni 3.86 0.53 12.30; O 8.18 -1.87 9.88; Si 1.95 -0.67 12.79; Si -1.80 -0.54 12.89; Ni 1.95 3.82 12.37; Si 0.04 2.74 12.83; Si 0.32 0.84 -13.11; Ni -3.49 3.12 -12.28; Ni -5.34 -0.19 -12.24; Si -1.57 -2.38 -13.09; Si 0.04 -3.87 12.87; Si -3.45 0.91 -13.10; Si 2.19 -2.44 -13.23; Ni 6.05 -0.18 -12.26; Si -3.76 2.80 12.85; Si 4.14 0.91 -13.03; Ni 5.76 -2.68 12.25; Si 7.71 -1.66 11.45; Si -5.57 -0.50 12.87; Si 5.79 -0.50 12.81; Si 7.95 -1.31 -11.56; Si 6.04 -2.39 -13.05; Si -7.24 0.93 -12.99"}, "run_times": ["relaxations with the learned potential PET-MAD, which propose the guest's sites, 4 runs (96 to 179 atoms): 256 to 1,464 s each on 16 vCPUs (AMD EPYC).", "r²SCAN relaxation, 21 runs (96 to 180 atoms): 101 to 1,476 s each on 8 vCPUs (AMD EPYC, AMD EPYC 9755, Intel Xeon).", "r²SCAN single point, with a search for lower electronic states, in the DFT code, 3 runs (96 to 97 atoms): 470 to 655 s each on 8 vCPUs (AMD EPYC).", "PBEsol stresses of the perfect crystal, for its lattice, in the DFT code (3 atoms): 6 s on 16 vCPUs (AMD EPYC).", "PBEsol single point, with a search for lower electronic states, in the DFT code, 2 runs (96 to 97 atoms): 281 to 307 s each on 8 vCPUs (AMD EPYC).", "RPBE stresses of the perfect crystal, for its lattice, in the DFT code (3 atoms): 6 s on 16 vCPUs (AMD EPYC).", "RPBE single point, with a search for lower electronic states, in the DFT code, 2 runs (96 to 97 atoms): 262 to 328 s each on 8 vCPUs (AMD EPYC).", "r²SCAN single point, with a search for lower electronic states, in the DFT code, 8 runs (179 to 180 atoms): 563 to 2,143 s each on 16 vCPUs (AMD EPYC, Intel Xeon).", "r²SCAN single point, with a search for lower electronic states, in the DFT code, 2 runs (180 atoms): 57 to 67 s each on one H100.", "PBEsol single point, with a search for lower electronic states, in the DFT code, 4 runs (179 to 180 atoms): 26 to 41 s each on one H100.", "PBEsol single point, with a search for lower electronic states, in the DFT code (179 atoms): 377 s on 16 vCPUs (Intel Xeon).", "RPBE single point, with a search for lower electronic states, in the DFT code, 4 runs (179 to 180 atoms): 27 to 33 s each on one H100.", "RPBE single point, with a search for lower electronic states, in the DFT code (179 atoms): 544 s on 16 vCPUs (AMD EPYC).", "r²SCAN relaxation, 5 runs (179 to 180 atoms): 268 to 540 s each on 16 vCPUs (AMD EPYC, Intel Xeon, Intel Xeon 6975P-C).", "r²SCAN relaxation, 5 runs (179 to 180 atoms): 18 to 26 s each on one H100."]}